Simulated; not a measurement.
{"formula": "CaCl2", "space_group": "P4_2/mnm", "property": "dielectric response", "method": {"name": "r²SCAN perturbation theory for the field, and r²SCAN+rVV10 finite displacements for the vibrations, at 0 K", "program": "dft", "known_error": "In our tests against measurements, in r²SCAN, electronic permittivities of main-group and closed-shell compounds were typically 4% too high (65 crystals)."}, "notes": ["The indices and the reflectance, at normal incidence, hold well below the gap and above the vibrations, and the polarisability is by Clausius and Mossotti's relation. A single permittivity is a mean over directions, and the single index and the reflectance follow from the mean electronic permittivity. The principal indices are listed lowest first, and the birefringence is their spread.", "Tensors have x along a and y in the plane of a and b, and a Born tensor is that of the atom at its site's listed position, with a row for each direction of the field.", "The listed frequencies are harmonic, at Γ and transverse, with each degenerate set given once, and a negative one is imaginary. Stability away from Γ wasn't calculated.", "The remaining notes are on the crystal's structure and ground state.", "A measured crystal that otherwise matches it is reported with a distortion to a lower symmetry, which the calculated one lacks.", "A real form can lie above another if it is made at high pressure or temperature. DFT can also misrank two forms, as r²SCAN puts rutile above anatase, and hcp Co above bcc.", "The gap of a halide in r²SCAN+rVV10 is typically 25 to 35% too narrow, by our tests."], "caution": "The crystal's structure or ground state is in some doubt; see the notes after the results.", "values": {"static_permittivity": null, "electronic_permittivity": 2.66, "ionic_permittivity": null, "refractive_index": 1.63, "principal_refractive_indices": [1.624, 1.624, 1.649], "birefringence": 0.025, "reflectance_below_the_gap": 0.058, "electronic_polarisability_Å3_per_formula_unit": 7.15, "static_permittivity_tensor": null, "electronic_permittivity_tensor": [[2.64, 0, 0], [0, 2.64, 0], [0, 0, 2.72]], "born_charges_e": [{"site": "Ca", "mean": 2.36, "tensor": [[2.28, 0.17, 0], [0.17, 2.28, 0], [0, 0, 2.52]]}, {"site": "Cl", "mean": -1.18, "tensor": [[-1.14, -0.51, 0], [-0.51, -1.14, 0], [0, 0, -1.26]]}], "infrared_active_frequencies_cm-1": [83, 225, 228, 250], "permittivity_that_each_adds": null, "other_optical_frequencies_cm-1": [-28, 76, 104, 161, 218, 234, 259], "highest_polar_longitudinal_frequency_cm-1": 327}, "measured": ["Measured on CaCl2 (phase not stated): refractive index 1.52 (orthorhombic).", "Measured on CaCl2 (Pnnm): refractive index 1.52 (at 589 nm, 298 K).", "Measured on CaCl2 (hydrophilite, Pnnm): refractive index 1.605 (at 589 nm)."], "structure": {"cell": {"a": 6.365, "c": 4.147}, "sites": [["Ca", "2a", 0, 0, 0], ["Cl", "4f", 0.3026, 0.3026, 0]], "relaxed_in": "r²SCAN+rVV10", "starting_structure": "a calculated one from the Materials Project"}, "ground_state": {"method": "r²SCAN+rVV10", "program": "dft", "energy_above_hull_meV_per_atom": 13, "magnetic_order": "none"}, "notes_on_the_results": {"notes": ["The static permittivity is too unsure to count as a result. A vibration at Γ is imaginary, at 28i cm⁻¹, so in r²SCAN+rVV10 the crystal would distort, unless zero-point motion or heat holds it. The ions' response holds only at a minimum. Moving the atoms along the vibration at 28i cm⁻¹ would lower the space group to Pnnm. As calculated, the static permittivity would be 6.90 in the plane of a and b and 5.51 along c, with a mean of 6.44.", "The lowest optical vibration's kinetic energy is 100% Cl, and the highest one's 100% Cl.", "The structure's symmetry forbids piezoelectricity.", "The remaining notes are on the crystal's structure and ground state.", "The crystal lies 13 meV per atom above another structure of this formula, one built by analogy in space group Pbca."]}, "run_times": {"this_property": ["r²SCAN+rVV10 finite-difference Γ-point phonons with their ground state (6 atoms, 54 k-points): 19 s on 4 vCPUs (AMD EPYC).", "r²SCAN DFPT permittivity and Born charges with their ground state (6 atoms, 54 k-points, further k-points of its own for the field's response): 11 s on 4 vCPUs (AMD EPYC).", "Together these used 2.0 vCPU-minutes."]}}